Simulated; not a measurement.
{"formula": "Cu4Au2Al", "space_group": "I4/mmm", "property": "Bader charges", "method": {"name": "r²SCAN, with Bader's analysis of the density", "program": "our DFT code", "known_error": "In our tests on over 100 crystals, our DFT code's and VASP's mean charges of an element differed by 0.01 e in the median, and by about 0.3 e at most, in perchlorates, where our DFT code's match a calculation with all the electrons."}, "notes": ["A Bader charge is not an oxidation state: in a salt it's usually smaller, and in an alloy it also counts how the atoms share the space.", "Our own script averages the atoms' charges, and gives any maximum of the density on a bond between two like atoms of a non-metal or metalloid to those atoms.", "Electrons between the atoms, as in an electride, count as an atom's unless the density has a maximum there.", "The values leave out spin–orbit coupling."], "values": {"mean_charges_e": {"Cu": 0.05, "Au": -1.02, "Al": 1.82}, "mean_basin_volumes_Å3": {"Cu": 13.0, "Au": 22.2, "Al": 6.5}}, "structure": {"cell": {"a": 5.189, "c": 7.642}, "sites": [["Cu", "8f", 0.25, 0.25, 0.25], ["Au", "4c", 0, 0.5, 0], ["Al", "2a", 0, 0, 0]], "relaxed_in": "r²SCAN", "starting_structure": "a calculated one from the Alexandria database"}, "ground_state": {"method": "r²SCAN", "program": "our DFT code", "energy_above_hull_meV_per_atom": 65, "magnetic_order": "none"}, "run_times": {"this_property": ["Our DFT code, r²SCAN single point with Bader charges (7 atoms, 10×10×10 k-mesh): 35 s on 4 vCPUs (Intel Xeon)."]}}